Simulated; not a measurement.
{"formula": "MnPtCr2O8", "space_group": "Cmmm", "property": "magnetic moments under pressure", "method": {"name": "r²SCAN+U (U = 1.7 eV on Mn and 1 eV on Cr), from cells of slightly less and more volume with the shape and atoms relaxed, at 0 K", "program": "dft", "known_error": "In our tests of r²SCAN on three strongly magnetic metals, the net moment's fall with pressure was within 12% of the measured one in two of them, but three times too small in YFe₂, and in 29 crystals whose d ln m/d ln V was 1 or more, another meta-GGA found no magnetic order in half, and typically differed by a factor of two in the rest."}, "notes": ["The values leave out spin–orbit coupling.", "The remaining notes are on the crystal's structure and ground state.", "r²SCAN+U can choose the wrong magnetic order, or give one to a crystal that really has none."], "caution": "The crystal's structure or ground state is in some doubt; see the notes after the results.", "values": {"log_moment_slope_with_log_volume": 0.83, "hydrostatic_bulk_modulus_GPa": 242}, "structure": {"cell": {"a": 6.266, "b": 6.323, "c": 5.938}, "sites": [["Mn", "2a", 0, 0, 0], ["Pt", "2d", 0, 0, 0.5], ["Cr", "4l", 0, 0.5, 0.2449], ["O", "4g", 0.3032, 0, 0], ["O", "4h", 0.3102, 0, 0.5], ["O", "8n", 0, 0.1959, 0.2389]], "relaxed_in": "r²SCAN+U (U = 1.7 eV on Mn and 1 eV on Cr)", "starting_structure": "a calculated one from the Alexandria database"}, "ground_state": {"method": "r²SCAN+U", "program": "dft", "energy_above_hull_meV_per_atom": 11, "magnetic_order": "ferrimagnetic"}, "notes_on_the_results": {"notes": ["With 2% less and more volume (steps of 0.02 in ln V), and the shape and atoms relaxed, in the same magnetic order, the pressure changes by +5.08 and −4.59 GPa, which is a bulk modulus of 242 GPa. Each 1% of volume changes a by 0.34%, b by 0.42% and c by 0.24%.", "The integral of the spin density's size, which is 0.74 μB per atom, changes by −1.64% when squeezed and by +1.68% when stretched, so d ln m/d ln V is 0.83. The net moment doesn't change.", "The remaining notes are on the crystal's structure and ground state.", "The crystal comes out as a metal with its U, which suits insulators: a U favours moments, and an order of charges or orbitals that would open a gap can be missed."]}, "run_times": {"this_property": ["r²SCAN+U relaxation in a fixed cell, 6 runs (12 atoms, 768 k-points, spin-polarised): from 21 s to 74 s (both of those: 4 steps) on 16 vCPUs, summing to 3.7 min."]}}